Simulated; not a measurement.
{"formula": "MnAuSn", "space_group": "F-43m", "property": "Mössbauer parameters", "of": {"nucleus": "119Sn"}, "method": {"name": "r²SCAN", "program": "dft", "known_error": "In our tests its isomer shifts missed 27 measured ones by 0.12 mm/s on average, and its splittings were typically a quarter off, and too large for tin(II)."}, "notes": ["The parameters are for atoms at rest. Velocities are for the γ ray of 23.87 keV.", "The hyperfine field rests on the calculated magnetic order, leaves out its orbital and dipolar parts, and isn't given as a value. At Sb in Pd₂MnSb it was 15% too large (Phys. Rev. C 13, OSTI 7362589).", "The isomer shift is against CaSnO₃ or SnO₂, from the density at the nucleus by a straight line that is fitted to the measured shifts of 27 sites. How well it ranks similar crystals hasn't been tested.", "The values leave out spin–orbit coupling.", "The remaining notes are on the crystal's structure and ground state.", "r²SCAN can give a metal moments that are too large, or that the real one lacks, and can choose the wrong order.", "r²SCAN's large moments on Mn made several metals' volumes over 5% too large in our tests."], "structure": {"cell": {"a": 6.344}, "sites": [["Mn", "4a", 0, 0, 0], ["Au", "4c", 0.25, 0.25, 0.25], ["Sn", "4b", 0.5, 0.5, 0.5]], "relaxed_in": "r²SCAN", "starting_structure": "a calculated one from the Materials Project"}, "values": {"sites": {"Sn": {"isomer_shift_mm_per_s": 1.8, "quadrupole_splitting_mm_per_s": 0, "contact_hyperfine_field_T": null}}}, "ground_state": {"method": "r²SCAN", "program": "dft", "energy_above_hull_meV_per_atom": 0, "magnetic_order": "ferromagnetic"}, "notes_on_the_results": {"notes": ["At Sn the calculation gives a contact hyperfine field of +37.6 T, counted as positive along the crystal's net spin moment.", "By Löwdin's projections, Sn's valence shell holds 1.64 s and 3.29 p electrons. These counts move charge from anions to cations, so they compare only between sites with like neighbours, and to about 0.03 electron. In a few test crystals an s electron was worth about +3.6 mm/s of shift, and a p electron −0.4."]}, "run_times": {"this_property": ["r²SCAN single point with electric field gradients (3 atoms, 25×25×25 k-mesh, spin-polarised): 42 s on 16 vCPUs (AMD EPYC).", "r²SCAN single point with electric field gradients (3 atoms, 18×18×18 k-mesh, spin-polarised): 1.8 min on 4 vCPUs (Intel Xeon).", "r²SCAN single point (3 atoms, 15×15×15 k-mesh, spin-polarised): 43 s on 4 vCPUs (AMD EPYC).", "Together these used 21 vCPU-minutes."]}}